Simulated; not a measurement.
{"material": "A free film of anatase (I4₁/amd) TiO2 with (101) faces, 6 layers of cations thick, in a 2×1 cell, at its crystal's own lattice, bare, doped with 1 × (2 Dy for Ti and 1 O vacancy) in the cell", "series": ["A free film of anatase (I4₁/amd) TiO2 with (101) faces, 6 layers of cations thick, in a 2×1 cell, at its crystal's own lattice, bare, doped with 1 × (a dopant's neutral group) in the cell. What changes is the dopant.", "A free film of TiO2, 6 layers of cations thick, with 4 in each, at its crystal's own lattice, doped with 1 × (2 Dy for Ti and 1 O vacancy) in the cell. What changes is the phase and its face."], "method": "Plane-wave PAW DFT in VASP 6.6.1, with static nuclei and a 600 eV cutoff, on a neutral periodic film of Ti22Dy2O47 with 14 Å of vacuum and a dipole correction. It was cut from the crystal's r²SCAN+rVV10 structure (indexed on a cell of 3.775, 3.775 and 9.530 Å at 90.0°, 90.0° and 90.0°), with a face of 7.549 × 5.462 Å at 69.8°. The 4f shell of Dy is held in the core. Energies are on a 1×3 k-mesh that is shifted off Γ. Levels are on a 2×2 one with Γ, which can miss a band's edge, and so are HSE06's energies, as differences from r²SCAN+rVV10's. One-shot HSE06 is HSE06's energy and levels on r²SCAN+rVV10's orbitals, without self-consistency. There is no vibrational energy, substrate or electrode. The cell has 24 cation sites, 4 in each layer, so the dopants aren't dilute. At each depth the learned potential PET-MAD, with an electrostatic term of ours, searched their sites and surroundings, from the undoped film's r²SCAN+rVV10 structure. The dopants stay in the named layers of cations, or for an anion beside them, and anything that only balances their charge may lie about a layer further. The middle is only 2 layers under a face's, so it isn't the bulk. It is both central layers, which dopants may share, so the sign of the vacuum's step there can depend on which the search took. r²SCAN+rVV10 relaxed the lowest few, with every atom free and steps from PET-MAD, and the other functionals' values are single points on the lowest that keeps the phase, or failing that the lowest. For the solution energy the undoped film takes up 2 cations of bixbyite Dy2O3 and gives off 2 cations of rutile TiO2. By our own mark, a doped film keeps its phase if the bonds of the half of its cations that lie furthest from the dopants are, as vectors, within 0.16 Å of the undoped film's on average.", "known_errors": ["r²SCAN+rVV10's segregation energies, against 4 estimated from annealed surfaces (Y in ZrO2 and Al2O3, Ca in MgO and Mg in Al2O3): 143% off on average (our mark is 50%), and 3 are too large in size; 4 of 4 have the right sign. This missed our marks. Their trends across dopants, and the solution energies, are unchecked.", "The crystals' ionisation energies in HSE06, one-shot or self-consistent, against 9 from photoemission on oxides and GaN: 7% off on average (our mark is 10%), and 3 are too large in size; the changes between them are 71% off (mark 50%), and 24 of 27 go the right way. This missed our marks.", "A search with twice the effort, from another seed, found a lower form, by over 0.05 eV a cell, in 3 of 35 of the dopants' depths that keep their phase. The largest gain was 1.05 eV a cell, or 70% of their mean solution energy.", "In PBEsol, Quantum ESPRESSO's energies for each area differ from VASP's by 1.1% on average, in 82 of our bare films.", "On average over the 83 of our bare TiO2 films that had both, one-shot HSE06 differs from self-consistent HSE06 by 1.2% in the energy for each area, -0.04 eV (-0.4%) in the ionisation energy and +0.40 eV (+10.1%) in the gap.", "All these functionals put the anatase, brookite and α-PbO₂-type crystals under rutile, but calorimetry has the first two 27 and 7 meV per cation over it (Ranade et al., 2002), so comparisons of TiO2's phases are biased against rutile.", "A dopant's own empty level may be further off. One-shot gaps are wider than self-consistent ones by 10% in TiO2, 32% in CeO2, and within 5% of them in our other compounds that had both.", "A doped film often has several nearly tied forms, and which is lowest can change the vacuum's step by 1 eV, or as much as its whole size."], "thickness_at_the_crystal's_density_nm": 2.11, "segregation_energy_eV_per_Dy": {"about": "The film's energy with the dopants there, over that with them in its middle.", "in the top layer": {"r²SCAN+rVV10": -0.37, "r²SCAN": -0.327, "PBEsol": -0.257, "LDA": -0.375, "one-shot HSE06": -0.347, "methods_agree_on_the_sign": "yes"}, "in the second layer": {"r²SCAN+rVV10": -0.207, "r²SCAN": -0.198, "PBEsol": -0.172, "LDA": -0.177, "one-shot HSE06": -0.201, "methods_agree_on_the_sign": "yes"}}, "about_the_edges": "Against the vacuum beside each face. The film's own edges are its last filled and first empty levels, wherever in the film they lie.", "the_undoped_film's_own_edges_eV": {"r²SCAN+rVV10": {"top": {"ionisation_energy": 7.69, "electron_affinity": 5.09}, "bottom": {"ionisation_energy": 7.7, "electron_affinity": 5.1}, "gap": 2.6}, "one-shot HSE06": {"top": {"ionisation_energy": 8.38, "electron_affinity": 4.27}, "bottom": {"ionisation_energy": 8.39, "electron_affinity": 4.28}, "gap": 4.11}}, "about_the_sites": "Coordinations are Hoppe's effective ones, with their weighted bond lengths, and charges are Bader's. A vacancy's place is the undoped film's O site that is left over when the others are paired with the doped film's anions. Those often move so that two or more sites share the vacancy, and another of them, a few Å away, could then as well have been given.", "with_the_dopants": {"in the top layer": {"search": "PET-MAD relaxed 802 starts, of which 0 left the phase, and r²SCAN+rVV10 relaxed 3. Of PET-MAD's starts, 6 came from the forms that like dopants or hosts take. The others ended +0.07 and +0.16 eV from this one.", "r²SCAN+rVV10_change_in_the_bonds_far_from_them_A": 0.02, "that_change_in_each_layer_from_the_top_A": [0.86, 0.16, 0.06, 0.03, 0.01, 0.01], "solution_energy_eV_per_Dy": {"r²SCAN+rVV10": 0.653, "r²SCAN": 0.683, "PBEsol": 0.744, "LDA": 0.76, "one-shot HSE06": 0.755, "methods_agree_on_the_sign": "yes"}, "change_from_the_undoped_film_in_the_top's_vacuum_over_the_bottom's_eV": {"r²SCAN+rVV10": -1.22, "r²SCAN": -1.23, "PBEsol": -1.19, "LDA": -1.18}, "the_film's_own_edges_eV": {"r²SCAN+rVV10": {"top": {"ionisation_energy": 6.46, "electron_affinity": 3.82}, "bottom": {"ionisation_energy": 7.69, "electron_affinity": 5.05}, "gap": 2.64}, "one-shot HSE06": {"top": {"ionisation_energy": 7.16, "electron_affinity": 3.01}, "bottom": {"ionisation_energy": 8.39, "electron_affinity": 4.24}, "gap": 4.15}}, "r²SCAN+rVV10_sites": [{"what": "Dy", "depth_under_the_top_layer_A": 0.33, "coordination": 5.5, "bond_A": 2.25, "bader_charge_e": 2.12}, {"what": "Dy", "depth_under_the_top_layer_A": -0.49, "distances_to_those_before_A": [3.74], "coordination": 4.1, "bond_A": 2.195, "bader_charge_e": 2.12}, {"what": "O vacancy", "depth_under_the_top_layer_A": -1.03, "distances_to_those_before_A": [4.23, 0.66]}]}, "in the second layer": {"search": "PET-MAD relaxed 802 starts, of which 0 left the phase, and r²SCAN+rVV10 relaxed 2. Of PET-MAD's starts, 6 came from the forms that like dopants or hosts take. The others ended +0.08 eV from this one.", "r²SCAN+rVV10_change_in_the_bonds_far_from_them_A": 0.04, "that_change_in_each_layer_from_the_top_A": [0.42, 0.78, 0.27, 0.07, 0.03, 0.01], "solution_energy_eV_per_Dy": {"r²SCAN+rVV10": 0.816, "r²SCAN": 0.811, "PBEsol": 0.829, "LDA": 0.958, "one-shot HSE06": 0.901, "methods_agree_on_the_sign": "yes"}, "change_from_the_undoped_film_in_the_top's_vacuum_over_the_bottom's_eV": {"r²SCAN+rVV10": -0.44, "r²SCAN": -0.44, "PBEsol": -0.42, "LDA": -0.41}, "the_film's_own_edges_eV": {"r²SCAN+rVV10": {"top": {"ionisation_energy": 7.25, "electron_affinity": 4.5}, "bottom": {"ionisation_energy": 7.69, "electron_affinity": 4.95}, "gap": 2.75}, "one-shot HSE06": {"top": {"ionisation_energy": 7.94, "electron_affinity": 3.68}, "bottom": {"ionisation_energy": 8.39, "electron_affinity": 4.12}, "gap": 4.27}}, "r²SCAN+rVV10_sites": [{"what": "Dy", "depth_under_the_top_layer_A": 4.28, "coordination": 6.2, "bond_A": 2.284, "bader_charge_e": 2.15}, {"what": "Dy", "depth_under_the_top_layer_A": 3.24, "distances_to_those_before_A": [3.48], "coordination": 4.9, "bond_A": 2.219, "bader_charge_e": 2.14}, {"what": "O vacancy", "depth_under_the_top_layer_A": 2.64, "distances_to_those_before_A": [4.11, 0.75]}]}, "in the middle": {"search": "PET-MAD relaxed 826 starts, of which 6 left the phase, and r²SCAN+rVV10 relaxed 3. Of PET-MAD's starts, 6 came from the forms that like dopants or hosts take. The others ended +0.16 and +0.42 eV from this one.", "r²SCAN+rVV10_change_in_the_bonds_far_from_them_A": 0.05, "that_change_in_each_layer_from_the_top_A": [0.07, 0.31, 0.76, 0.27, 0.07, 0.03], "solution_energy_eV_per_Dy": {"r²SCAN+rVV10": 1.023, "r²SCAN": 1.01, "PBEsol": 1.001, "LDA": 1.135, "one-shot HSE06": 1.102, "methods_agree_on_the_sign": "yes"}, "change_from_the_undoped_film_in_the_top's_vacuum_over_the_bottom's_eV": {"r²SCAN+rVV10": -0.18, "r²SCAN": -0.18, "PBEsol": -0.17, "LDA": -0.17}, "the_film's_own_edges_eV": {"r²SCAN+rVV10": {"top": {"ionisation_energy": 7.51, "electron_affinity": 4.69}, "bottom": {"ionisation_energy": 7.7, "electron_affinity": 4.88}, "gap": 2.82}, "one-shot HSE06": {"top": {"ionisation_energy": 8.21, "electron_affinity": 3.84}, "bottom": {"ionisation_energy": 8.4, "electron_affinity": 4.03}, "gap": 4.37}}, "r²SCAN+rVV10_sites": [{"what": "Dy", "depth_under_the_top_layer_A": 6.77, "coordination": 4.9, "bond_A": 2.212, "bader_charge_e": 2.13}, {"what": "Dy", "depth_under_the_top_layer_A": 7.81, "distances_to_those_before_A": [3.46], "coordination": 6.2, "bond_A": 2.276, "bader_charge_e": 2.15}, {"what": "O vacancy", "depth_under_the_top_layer_A": 6.1, "distances_to_those_before_A": [0.95, 4.15]}]}}, "r²SCAN+rVV10_structure_with_the_dopants_in_the_top_layer": {"cell_A": [[7.549, 0.0, 0.0], [1.887, 5.125, 0.0], [0.0, 0.0, 34.2]], "fractional_positions": {"O": "0.6745 0.3507 0.7956; 0.0251 0.0144 0.7775; 0.5223 0.9740 0.7758; 0.9145 0.6496 0.7531; 0.3109 0.5600 0.7508; 0.7357 0.1605 0.7210; 0.2003 0.0617 0.7138; 0.1037 0.5996 0.6825; 0.5892 0.5926 0.6813; 0.4561 0.1543 0.6620; 0.9513 0.1629 0.6565; 0.7744 0.8744 0.6400; 0.2727 0.8884 0.6362; 0.1364 0.4379 0.6144; 0.6306 0.4343 0.6144; 0.5355 0.8556 0.5794; 0.0243 0.8552 0.5790; 0.8880 0.4211 0.5544; 0.3872 0.4234 0.5541; 0.2096 0.1344 0.5373; 0.7085 0.1389 0.5363; 0.5667 0.7046 0.5112; 0.0673 0.7034 0.5110; 0.4599 0.1282 0.4772; 0.9623 0.1283 0.4771; 0.8185 0.6979 0.4511; 0.3187 0.6977 0.4511; 0.6410 0.4085 0.4347; 0.1407 0.4095 0.4344; 0.4979 0.9814 0.4084; 0.9974 0.9817 0.4083; 0.3914 0.4083 0.3751; 0.8908 0.4084 0.3750; 0.2478 0.9817 0.3485; 0.7478 0.9817 0.3485; 0.0707 0.6902 0.3324; 0.5706 0.6904 0.3324; 0.4257 0.2699 0.3054; 0.9259 0.2699 0.3054; 0.3160 0.7084 0.2736; 0.8161 0.7083 0.2736; 0.6746 0.2740 0.2454; 0.1746 0.2740 0.2454; 0.4954 0.9908 0.2234; 0.9954 0.9908 0.2234; 0.3485 0.5787 0.2044; 0.8484 0.5787 0.2044", "Ti": "0.7546 0.0525 0.7723; 0.0980 0.7860 0.7320; 0.6850 0.2400 0.6634; 0.1867 0.2322 0.6622; 0.5438 0.7985 0.6353; 0.0413 0.8015 0.6340; 0.6194 0.4957 0.5585; 0.1198 0.4942 0.5580; 0.4785 0.0612 0.5329; 0.9769 0.0627 0.5324; 0.5505 0.7696 0.4550; 0.0510 0.7691 0.4548; 0.4100 0.3328 0.4310; 0.9094 0.3339 0.4309; 0.4799 0.0532 0.3514; 0.9800 0.0530 0.3513; 0.3406 0.6108 0.3299; 0.8404 0.6112 0.3298; 0.4059 0.3486 0.2458; 0.9060 0.3486 0.2458; 0.2704 0.8908 0.2296; 0.7704 0.8908 0.2295", "Dy": "0.2240 0.2256 0.7688; 0.6147 0.6028 0.7450"}}, "run_times": ["a crystal's r²SCAN+rVV10 relaxation in VASP, with steps from PET-MAD, 2 runs (6 atoms): 218 to 370 s each on 8 vCPUs (AMD EPYC, Intel Xeon).", "a search of the faces with the learned potential PET-MAD, 4 runs (36 to 72 atoms): 168 to 471 s each on 16 vCPUs (AMD EPYC, Intel Xeon).", "a film's r²SCAN+rVV10 relaxation in VASP, with steps from PET-MAD (36 atoms): 1,035 s on 16 vCPUs (AMD EPYC).", "a film's r²SCAN+rVV10 relaxation in VASP, with steps from PET-MAD, 13 runs (71 to 72 atoms): 975 to 2,506 s each on 32 vCPUs (AMD EPYC, Intel Xeon).", "a search of the dopants' sites with the learned potential PET-MAD, 12 runs (71 atoms): 265 to 516 s each on 32 vCPUs (AMD EPYC, Intel Xeon).", "a search of the dopants' sites with the learned potential PET-MAD, 6 runs (71 atoms): 41 to 89 s each on 8 vCPUs (AMD EPYC, Intel Xeon).", "a film's single points in VASP, in r²SCAN+rVV10, r²SCAN, PBEsol and the LDA, with Bader's charges by critic2, 4 runs (71 to 72 atoms): 2,051 to 4,279 s each on 32 vCPUs (AMD EPYC, Intel Xeon).", "a film's one-shot HSE06 single point in VASP, after one in r²SCAN+rVV10, 3 runs (71 atoms): 2,558 to 3,565 s each on 16 vCPUs (AMD EPYC, Intel Xeon).", "a film's one-shot HSE06 single point in VASP, after one in r²SCAN+rVV10 (72 atoms): 1,336 s on 32 vCPUs (AMD EPYC).", "a crystal's single points in VASP, in r²SCAN+rVV10, r²SCAN, PBEsol and the LDA, with Bader's charges by critic2, 2 runs (6 to 12 atoms): 170 to 192 s each on 8 vCPUs (AMD EPYC).", "a crystal's one-shot HSE06 single point in VASP, after one in r²SCAN+rVV10, 2 runs (6 to 12 atoms): 230 to 351 s each on 8 vCPUs (AMD EPYC, Intel Xeon).", "a crystal's r²SCAN+rVV10 relaxation in VASP, with steps from PET-MAD (40 atoms): 1,267 s on 32 vCPUs (AMD EPYC).", "a crystal's single points in VASP, in r²SCAN+rVV10, r²SCAN, PBEsol and the LDA, with Bader's charges by critic2 (40 atoms): 959 s on 32 vCPUs (AMD EPYC).", "a crystal's one-shot HSE06 single point in VASP, after one in r²SCAN+rVV10 (40 atoms): 562 s on 16 vCPUs (AMD EPYC)."]}